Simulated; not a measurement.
{"formula": "CsSb", "space_group": "P2_12_12_1", "property": "Mössbauer parameters", "of": {"nucleus": "121Sb"}, "method": {"name": "r²SCAN+rVV10", "program": "dft", "known_error": "In our tests its isomer shifts missed 16 measured ones by 0.5 mm/s on average, and its quadrupole couplings missed 83 measured ones of various elements, three of them Sb's, by 10% in the median."}, "notes": ["The parameters are for atoms at rest. Velocities are for the γ ray of 37.13 keV. The coupling is eQVzz, for the ground level's tabulated quadrupole moment Q of −543 mb (Stone, IAEA, INDC(NDS)-0833, 2021). A site's number counts its element's sites in the structure's order.", "The isomer shift is against InSb, from the density at the nucleus by a straight line that is fitted to the measured shifts of 16 sites. In our tests that line put InSb itself at +0.47 mm/s, and not at zero. How well it ranks similar crystals hasn't been tested.", "Spin–orbit coupling is left out, which can move the gradients at and beside Sb. In our tests it moved some heavy elements' by next to nothing, and Bi's in Bi₂Se₃ by over half.", "The remaining notes are on the crystal's structure and ground state.", "Without spin–orbit coupling, a narrow gap in r²SCAN+rVV10 of a compound of Sb, Te, Hg or Tl can be too wide as well as too narrow."], "values": {"sites": {"Sb1": {"isomer_shift_mm_per_s": -0.48, "quadrupole_coupling_mm_per_s": 19.29, "Vzz_1e21_V_per_m2": -44.0, "asymmetry": 0.51, "Vzz_axis": "at 87° to its shortest bond (to Sb)"}, "Sb2": {"isomer_shift_mm_per_s": -0.53, "quadrupole_coupling_mm_per_s": 18.3, "Vzz_1e21_V_per_m2": -41.7, "asymmetry": 0.43, "Vzz_axis": "at 84° to its shortest bond (to Sb)"}}, "mean_isomer_shift_mm_per_s": -0.51}, "structure": {"cell": {"a": 7.356, "b": 7.591, "c": 13.254}, "sites": [["Cs", "4a", 0.0921, 0.106, 0.4154], ["Cs", "4a", 0.1757, 0.3264, 0.7782], ["Sb", "4a", 0.091, 0.564, 0.528], ["Sb", "4a", 0.1783, 0.1744, 0.1159]], "relaxed_in": "r²SCAN+rVV10", "starting_structure": "a measured one from the Crystallography Open Database"}, "ground_state": {"method": "r²SCAN+rVV10", "program": "dft", "energy_above_hull_meV_per_atom": 0, "magnetic_order": "none"}, "notes_on_the_results": {"notes": ["By Löwdin's projections, Sb1's valence shell holds 1.63 s and 3.50 p electrons, of which the p orbital along the axis of Vzz holds 1.49 electrons, and the two across it 1.01 each on average; Sb2's valence shell holds 1.65 s and 3.51 p electrons, of which the p orbital along the axis of Vzz holds 1.49 electrons, and the two across it 1.01 each on average. These counts move charge from anions to cations, so they compare only between sites with like neighbours, and to about 0.03 electron. In our tests such counts followed large changes of a gradient, but not always those of about 10%. In a few test crystals an s electron was worth about −19 mm/s of shift, and a p electron +1."]}, "run_times": {"this_property": ["r²SCAN+rVV10 single point with electric field gradients (16 atoms, 75 k-points): 18 s on 16 vCPUs (AMD EPYC).", "r²SCAN+rVV10 single point (16 atoms, 75 k-points): 30 s on 16 vCPUs (AMD EPYC).", "Together these used 13 vCPU-minutes."]}}